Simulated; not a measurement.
{"formula": "CuAl2O4", "space_group": "Fd-3m", "property": "electric field gradients and quadrupole couplings", "method": {"name": "r²SCAN", "program": "dft", "known_error": "In our tests on 74 crystals, none a known magnet or with a U, 83 quadrupole couplings lay typically 10% from the measured ones, but small ones can be far off, and in four salts with nearly degenerate d orbitals Fe's Mössbauer splittings were mostly 1.6 to 3 times too large."}, "notes": ["The gradients are for atoms at rest. Vzz is the tensor's principal value of largest size. A coupling is the size of eQVzz/h, for the isotope's tabulated quadrupole moment Q (Stone, IAEA, INDC(NDS)-0833, 2021).", "The remaining notes are on the crystal's structure and ground state.", "A real form can lie above another if it is made at high pressure or temperature. DFT can also misrank two forms, as r²SCAN puts rutile above anatase, and hcp Co above bcc.", "Without a U, r²SCAN can turn an insulating oxide or halide with moments into a metal.", "r²SCAN can give a metal moments that are too large, or that the real one lacks, and can choose the wrong order."], "caution": "Some of these results are doubtful; see the notes after them.", "values": {"sites": {"Cu": {"Vzz_1e21_V_per_m2": 27.7, "asymmetry": 0.0, "isotope": "63Cu", "quadrupole_coupling_size_MHz": 148, "highest_NQR_line_MHz": 73.8}, "Al": {"Vzz_1e21_V_per_m2": 1.22, "asymmetry": 0.92, "isotope": "27Al", "quadrupole_coupling_size_MHz": 4.32, "highest_NQR_line_MHz": 1.16}, "O": {"Vzz_1e21_V_per_m2": 5.2, "asymmetry": 0.0, "isotope": "17O", "quadrupole_coupling_size_MHz": 3.22, "highest_NQR_line_MHz": 0.966}}}, "structure": {"origin_choice": 2, "cell": {"a": 8.081}, "sites": [["Cu", "8a", 0.125, 0.125, 0.125], ["Al", "16d", 0.5, 0.5, 0.5], ["O", "32e", 0.2643, 0.2643, 0.2643]], "relaxed_in": "r²SCAN", "starting_structure": "a calculated one from the Materials Project"}, "ground_state": {"method": "r²SCAN", "program": "dft", "energy_above_hull_meV_per_atom": 74, "magnetic_order": "antiferromagnetic", "kind_of_order_is_decided_in_this_method": false}, "notes_on_the_results": {"notes": ["By Löwdin's projections, Al's p orbital along the axis of Vzz holds 0.42 electrons, and the two across it 0.43 each on average. These counts move charge from anions to cations, so they compare only between sites with like neighbours, and to about 0.03 electron. So small an imbalance says little about the gradient.", "At Cu and O, a coarser mesh of k-points may change the gradient by up to a quarter, or by 0.04 × 10²¹ V/m² where it is small.", "The gradients are those of the magnetic state, whose order, uneven filling of the orbitals or slight distortion can give a site a gradient or an asymmetry that the structure's symmetry forbids. Where it makes a site's atoms differ, the largest is given. Vzz runs from −0.88 to +1.22 at Al and from +1.38 to +5.20 at O. An NQR line leaves out the hyperfine field of that order, which would split it.", "Where the asymmetry is near 1, Vzz's sign and axis say little.", "The remaining notes are on the crystal's structure and ground state.", "Another structure of this formula, one from the Materials Project in space group Cm, lies 8 meV per atom below the crystal.", "The magnetic order is undecided, since the lowest states are too close to rank with confidence.", "A distortion to a lower symmetry strains the crystal by up to 1.9% and shifts atoms by up to 0.05 Å, which is averaged out in the structure that is given."]}, "run_times": {"this_property": ["r²SCAN single point with electric field gradients, 2 runs (14 atoms, spin-polarised): 20 s (9×9×9 k-mesh) and 47 s (11×11×11 k-mesh) on 16 vCPUs (AMD EPYC).", "r²SCAN single point (14 atoms, 9×9×9 k-mesh, spin-polarised): 19 s on 16 vCPUs (AMD EPYC).", "Together these used 23 vCPU-minutes."]}}